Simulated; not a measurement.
{"series": "Capture at the (0/-1) level of v_Zr in Hf₀.₅Zr₀.₅O₂ in hafnia's polar orthorhombic form, with Hf and Zr in alternate (001) planes, alone and with a neighbouring defect", "what_changes": "the neighbour", "about": "These values are gathered from the members' own records, and the series may have further members that aren't given here. A pair of members is compared in the methods that have both. The methods disagree on it if two put it in opposite orders, each by more than any stated margin, and it's otherwise too close to tell if one is within that margin. Signs are counted likewise. A percentage is null where the mean size is within the margin. Agreement between methods doesn't show that they're right.", "quantities": [{"quantity": "the level above the valence band, in eV", "methods_and_checks": ["DFT, in supercells of 120 to 224 sites, with the screened hybrid HSE06, r²SCAN with 1/ε∞ of exact exchange (DD-r²SCAN), the middle-range hybrid HISS and plain r²SCAN. Each has its own band edges and its own curves, along the line between the two charges' minima. A small v is a vacancy. HSE06's levels passed their lab check, missing 55 measured ones, mostly in Si, Ge and GaN, by 0.13 eV on average (10% of the gap), while HISS's and r²SCAN's failed it. HSE06's differences within a host missed by 0.14 eV, nearly their own mean size, its only three in oxides were about 0.4 eV too shallow, and no gate oxide or silicon nitride was checked."], "members": [{"member": "v_Zr", "note": "Its own record has further notes.", "HSE06": 1.55, "DD-r²SCAN": 1.73, "HISS": 2.06, "r²SCAN": 0.65}, {"member": "v_O–v_Zr", "note": "It lies on site 1 of O's 4 kinds (1 Hf and 2 Zr at a mean 2.11 Å in the crystal). -1 is never the stable charge. Its own record has further notes.", "HSE06": 1.68, "DD-r²SCAN": 1.82, "HISS": 2.21, "r²SCAN": 0.65}, {"member": "v_Zr–H_i", "HSE06": 1.6, "DD-r²SCAN": 1.93, "HISS": 2.11, "r²SCAN": 0.83}, {"member": "F_O–v_Zr", "note": "It lies on site 2 of O's 4 kinds (2 Hf and 1 Zr at a mean 2.11 Å in the crystal).", "HSE06": 1.71, "DD-r²SCAN": 2.04, "HISS": 2.22, "r²SCAN": 0.93}, {"member": "Si_Hf–v_Zr", "note": "-1 is never the stable charge. Its own record has further notes. Its 0 is a form that was reached from a neighbouring charge, 0.43 eV (8% of the gap) under the search's, and other members may have such a form uncounted. The search for starts, in HSE06 or r²SCAN, met a state well under its own lowest Si_Hf–v_Zr(0), at this charge or another, in which the host had rearranged further or another defect had formed. That state wasn't taken as a start.", "HSE06": 1.8, "DD-r²SCAN": 1.99, "HISS": 2.31}, {"member": "Ta_Hf–v_Zr", "HSE06": 1.69, "DD-r²SCAN": 2.03, "HISS": 2.21, "r²SCAN": 0.92}]}, {"quantity": "the mean of the two charges' relaxation energies, in eV", "methods_and_checks": ["DFT, in supercells of 120 to 224 sites, with the screened hybrid HSE06, r²SCAN with 1/ε∞ of exact exchange (DD-r²SCAN), the middle-range hybrid HISS and plain r²SCAN. Each has its own band edges and its own curves, along the line between the two charges' minima. A small v is a vacancy. These missed their lab check: 20 in HSE06, mostly in GaN, were too large by 0.17 eV on average (53% of their mean), as an offset and not a factor, though changes within a host were good to 28%."], "members": [{"member": "v_Zr", "note": "Its own record has further notes. HSE06's, HISS's and r²SCAN's rest on an extended curve.", "HSE06": 3.45, "DD-r²SCAN": 3.39, "HISS": 4.1, "r²SCAN": 2.68}, {"member": "v_O–v_Zr", "note": "It lies on site 1 of O's 4 kinds (1 Hf and 2 Zr at a mean 2.11 Å in the crystal). -1 is never the stable charge. Its own record has further notes. In r²SCAN the relaxation energy of v_O–v_Zr(0) is from a calculated point that the curves leave out, where the carrier has partly spread.", "HSE06": 3.13, "DD-r²SCAN": 3.28, "HISS": 3.76}, {"member": "v_Zr–H_i", "note": "r²SCAN's rests on an extended curve.", "HSE06": 1.52, "DD-r²SCAN": 1.56, "HISS": 1.66, "r²SCAN": 1.23}, {"member": "F_O–v_Zr", "note": "It lies on site 2 of O's 4 kinds (2 Hf and 1 Zr at a mean 2.11 Å in the crystal). r²SCAN's rests on an extended curve.", "HSE06": 1.55, "DD-r²SCAN": 1.59, "HISS": 1.68, "r²SCAN": 1.28}, {"member": "Si_Hf–v_Zr", "note": "-1 is never the stable charge. Its own record has further notes. Its 0 is a form that was reached from a neighbouring charge, 0.43 eV (8% of the gap) under the search's, and other members may have such a form uncounted. HSE06's, DD-r²SCAN's, HISS's and r²SCAN's rest on an extended curve.", "HSE06": 3.58, "DD-r²SCAN": 3.68, "r²SCAN": 2.89}, {"member": "Ta_Hf–v_Zr", "note": "r²SCAN's rests on an extended curve.", "HSE06": 1.54, "DD-r²SCAN": 1.59, "HISS": 1.68, "r²SCAN": 1.27}]}, {"quantity": "the classical barrier to capturing an electron, in eV, where the level is in the gap and the curves give one under 2.5", "methods_and_checks": ["DFT, in supercells of 120 to 224 sites, with the screened hybrid HSE06, r²SCAN with 1/ε∞ of exact exchange (DD-r²SCAN), the middle-range hybrid HISS and plain r²SCAN. Each has its own band edges and its own curves, along the line between the two charges' minima. A small v is a vacancy. These missed their lab check: half of 16 in HSE06 were 0.12 to 2.3 eV where the measured activation energy is under 0.09, so a high one doesn't show that the real capture is slow."], "members": [{"member": "v_Zr", "note": "Its own record has further notes. HSE06's, DD-r²SCAN's, HISS's and r²SCAN's rest on an extended curve.", "HSE06": 0.02, "DD-r²SCAN": 0.0, "HISS": 0.05, "r²SCAN": 0.0}, {"member": "v_O–v_Zr", "note": "It lies on site 1 of O's 4 kinds (1 Hf and 2 Zr at a mean 2.11 Å in the crystal). -1 is never the stable charge. Its own record has further notes. HSE06's, HISS's and r²SCAN's rest on an extended curve.", "HSE06": 0.0, "HISS": 0.0, "r²SCAN": 0.01}, {"member": "v_Zr–H_i"}, {"member": "F_O–v_Zr", "note": "It lies on site 2 of O's 4 kinds (2 Hf and 1 Zr at a mean 2.11 Å in the crystal)."}, {"member": "Si_Hf–v_Zr", "note": "-1 is never the stable charge. Its own record has further notes. Its 0 is a form that was reached from a neighbouring charge, 0.43 eV (8% of the gap) under the search's, and other members may have such a form uncounted. HSE06's, DD-r²SCAN's and r²SCAN's rest on an extended curve.", "HSE06": 0.07, "DD-r²SCAN": 0.02, "r²SCAN": 0.04}, {"member": "Ta_Hf–v_Zr"}]}, {"quantity": "the classical barrier to capturing a hole, in eV, where the level is in the gap and the curves give one under 2.5", "methods_and_checks": ["DFT, in supercells of 120 to 224 sites, with the screened hybrid HSE06, r²SCAN with 1/ε∞ of exact exchange (DD-r²SCAN), the middle-range hybrid HISS and plain r²SCAN. Each has its own band edges and its own curves, along the line between the two charges' minima. A small v is a vacancy. These missed their lab check: half of 16 in HSE06 were 0.12 to 2.3 eV where the measured activation energy is under 0.09, so a high one doesn't show that the real capture is slow."], "members": [{"member": "v_Zr", "note": "Its own record has further notes."}, {"member": "v_O–v_Zr", "note": "It lies on site 1 of O's 4 kinds (1 Hf and 2 Zr at a mean 2.11 Å in the crystal). -1 is never the stable charge. Its own record has further notes."}, {"member": "v_Zr–H_i", "note": "HSE06's, DD-r²SCAN's, HISS's and r²SCAN's rest on an extended curve.", "HSE06": 0.01, "DD-r²SCAN": 0.04, "HISS": 0.04, "r²SCAN": 0.01}, {"member": "F_O–v_Zr", "note": "It lies on site 2 of O's 4 kinds (2 Hf and 1 Zr at a mean 2.11 Å in the crystal). HSE06's, DD-r²SCAN's, HISS's and r²SCAN's rest on an extended curve.", "HSE06": 0.01, "DD-r²SCAN": 0.05, "HISS": 0.06, "r²SCAN": 0.01}, {"member": "Si_Hf–v_Zr", "note": "-1 is never the stable charge. Its own record has further notes. Its 0 is a form that was reached from a neighbouring charge, 0.43 eV (8% of the gap) under the search's, and other members may have such a form uncounted. r²SCAN's rests on an extended curve."}, {"member": "Ta_Hf–v_Zr", "note": "HSE06's, DD-r²SCAN's, HISS's and r²SCAN's rest on an extended curve.", "HSE06": 0.01, "DD-r²SCAN": 0.05, "HISS": 0.05, "r²SCAN": 0.01}]}]}